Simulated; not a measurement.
{"formula": "LaAg2Zn", "space_group": "Cmcm", "property": "Bader charges", "method": {"name": "r²SCAN, with Bader's analysis of the density", "program": "our DFT code", "known_error": "In our tests on over 100 crystals, our DFT code's and VASP's mean charges of an element differed by 0.01 e in the median, and by about 0.3 e at most, in perchlorates, where our DFT code's match a calculation with all the electrons."}, "notes": ["Sites are numbered by element in the order of the structure's list, and are given only where an element's atoms differ by 0.05 e or more.", "A Bader charge is not an oxidation state: in a salt it's usually smaller, and in an alloy it also counts how the atoms share the space.", "Our own script averages the atoms' charges, and gives any maximum of the density on a bond between two like atoms of a non-metal or metalloid to those atoms.", "Electrons between the atoms, as in an electride, count as an atom's unless the density has a maximum there."], "values": {"mean_charges_e": {"La": 1.5, "Ag": -0.64, "Zn": -0.21}, "charges_of_unlike_sites_e": {"Ag1": -0.79, "Ag2": -0.5}, "mean_basin_volumes_Å3": {"La": 24.1, "Ag": 24.0, "Zn": 17.7}}, "structure": {"cell": {"a": 4.008, "b": 19.862, "c": 4.512}, "sites": [["La", "4c", 0, 0.1063, 0.25], ["Ag", "4c", 0, 0.4612, 0.25], ["Ag", "4c", 0, 0.7443, 0.25], ["Zn", "4c", 0, 0.329, 0.25]], "relaxed_in": "r²SCAN", "starting_structure": "a calculated one from the Alexandria database"}, "ground_state": {"method": "r²SCAN", "program": "our DFT code", "energy_above_hull_meV_per_atom": 40, "magnetic_order": "none"}, "run_times": {"this_property": ["Our DFT code, r²SCAN single point with Bader charges (8 atoms, 560 k-points): 40 s on 4 vCPUs (Intel Xeon)."]}}